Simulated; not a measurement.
{"formula": "Sr2RhPd3Sn4", "space_group": "P-4m2", "property": "orbital make-up of the electronic states", "method": {"name": "r²SCAN, with Löwdin's projections of the states", "program": "our DFT code", "known_error": "In our tests on 61 crystals, our DFT code and VASP agreed within 0.05 eV on a centre and 1 point on a share nine times in ten, but another choice of orbitals often changes a share by 10 to 60% of itself, and typically moves a centre by 0.1 eV, or by 0.3 for an early metal's d and 0.7 for a metal's p."}, "notes": ["Our DFT code projects the states on free atoms' orbitals, made orthogonal by Löwdin's method, and our own script averages over energy, so counts and shares are approximate.", "A shell's centre is the mean energy of the middle 80% of its filled states, over all its element's atoms, and its marks are the means around their 10% and 90% points. Its count includes its share of the bonds, so a formally empty shell has one too.", "Energies are from the Fermi level, and states are counted down to −12 eV, or −17 for Sn 5s and Sn 5p. A shell may have gaps between its marks, so its centre is a mean and needn't be a level. Weight in a distant band can pull a mark far out, and the centre too.", "Densities of states are of both spins, and are converged to about 5%, except beside narrow peaks and in dips. Those at the Fermi level are averaged over about 0.1 eV, so beside a steep edge they take in its tail.", "The rest of the states lies in shells that aren't named, such as most elements' outer s, or in no orbital, as between the atoms. Most metals' empty p shells aren't projected on, so their neighbours' counts and shares take in part of that weight.", "The empty d shell of Sr is projected on for the shares, and not for the counts.", "The d shell of Sr is wide enough to take in part of the neighbours' states, so its weight at the Fermi level can be too high.", "These states are calculated without spin–orbit coupling, which would split Sn 5p."], "structure": {"cell": {"a": 4.556, "c": 11.055}, "sites": [["Sr", "2g", 0, 0.5, 0.2462], ["Rh", "1a", 0, 0, 0], ["Pd", "1b", 0.5, 0.5, 0], ["Pd", "2g", 0, 0.5, 0.6354], ["Sn", "1c", 0.5, 0.5, 0.5], ["Sn", "1d", 0, 0, 0.5], ["Sn", "2g", 0, 0.5, 0.878]], "relaxed_in": "r²SCAN", "starting_structure": "a calculated one from the Alexandria database"}, "values": {"filled_shells": {"Rh 4d": {"electrons_per_atom": 8.5, "centre_eV": -2.26, "lower_mark_eV": -3.8, "upper_mark_eV": -1.0}, "Pd 4d": {"electrons_per_atom": 9.4, "centre_eV": -3.33, "lower_mark_eV": -4.5, "upper_mark_eV": -2.0}, "Sn 5s": {"electrons_per_atom": 1.5, "centre_eV": -7.56, "lower_mark_eV": -9.3, "upper_mark_eV": -2.2}, "Sn 5p": {"electrons_per_atom": 2.9, "centre_eV": -2.84, "lower_mark_eV": -5.4, "upper_mark_eV": -0.4}}, "states_at_the_fermi_level_per_eV_per_atom": 0.56, "mean_states_per_eV_per_atom_in_ranges_from_the_fermi_level": {"−1.5 to 0 eV": 0.51, "−0.3 to 0 eV": 0.57, "0 to 0.3 eV": 0.49, "0 to 1.5 eV": 0.43}, "shares_at_the_fermi_level_percent": {"Sn 5p": 39, "Rh 4d": 18, "Sr 4d": 16, "Pd 4d": 15, "Sn 5s": 4, "the rest": 8}, "states_at_the_fermi_level_per_eV_per_atom_of_its_element": {"Sr 4d": 0.45, "Rh 4d": 1.0, "Pd 4d": 0.29, "Sn 5s": 0.052, "Sn 5p": 0.54}}, "ground_state": {"method": "r²SCAN", "program": "our DFT code", "energy_above_hull_meV_per_atom": 8, "magnetic_order": "none"}, "notes_on_the_results": {"notes": ["Within 1.5 eV of the Fermi level the density of states, per eV and atom and averaged over about 0.1 eV, is highest (0.60) at the lower end of that range. Within 1.5 eV of the Fermi level it is lowest (0.31) at the upper end of that range."]}, "run_times": {"this_property": ["Our DFT code, r²SCAN single point with density of states, 2 runs (10 atoms, 256 k-points, 1,350-point k-mesh for the density of states): 37 to 38 s each on 16 vCPUs (AMD EPYC).", "Of these, the runs added for the analysis of the shells (methods run: r²SCAN) used 9.9 vCPU-minutes.", "Of these, the runs added for the analysis of the Fermi level (methods run: r²SCAN) used 10 vCPU-minutes.", "A calculation may also rest on runs that weren't added for it."]}}